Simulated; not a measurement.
{"series": "dissociative adsorption, as the face changes (reaction: HCl(g) → Cl* + H*; crystal: InN; cover of the other sites: none)", "what_changes": "the face", "about": "These values are gathered from the members' own records, and the series may have further members that aren't given here. A pair of members is compared in the methods that have both. The methods disagree on it if two put it in opposite orders, each by more than any stated margin, and it's otherwise too close to tell if one is within that margin. Signs are counted likewise. A percentage is null where the mean size is within the margin. Agreement between methods doesn't show that they're right.", "quantities": [{"quantity": "the largest rise on the whole way from the reactants to the products, any desorption included, in eV", "methods_and_checks": ["Plane-wave PAW DFT on slabs in the DFT code, with no zero-point terms. A learned potential proposed the structures, r²SCAN+rVV10 converged them, and any other method is a single point on those. This sort of step missed our check against measurements. Against 3 measured activation energies of hydrides' and HCl's sticking on Si(001) and Ge(001), with zero-point terms added and the lowest of our mechanisms for each, r²SCAN+rVV10 was off by 0.33 eV on average (98% of their mean size), and too low in each. On the same structures the error was 0.26 eV (77%) in HSE06-D3(BJ), 0.21 eV (62%) in rev-vdW-DF2, 0.19 eV (57%) in RPBE. An apparent activation energy of sticking is only a rough measure of the saddle's energy from the gas. RPBE has no dispersion term, so can put a state that dispersion binds, as it does a large adsorbed molecule, far too high. The methods' agreement is therefore also counted without it."], "members": [{"member": "(000-1)-2×2 with metal adatoms, at an adatom and the nearest rest atom (bare In and bare N)", "note": "No saddle was found.", "r²SCAN+rVV10": 0.0}, {"member": "(0001)-2×2 with metal adatoms, at an adatom and the nearest rest atom (bare In and bare In)", "note": "Its own record lists a doubt. One of its states has partly filled levels, and so no true spin state. In its lowest product a fragment is also bonded to a further atom of the surface, and other members may have missed such a form. Its reaction energy is for the product in which Cl goes to the In rest atom and H to the In adatom, and its other values are for a path on which Cl goes to the In adatom and H to the In rest atom. The program warned of one of its states in HSE06-D3(BJ).", "r²SCAN+rVV10": 0.07, "HSE06-D3(BJ)": 0.09, "rev-vdW-DF2": 0.12, "RPBE": 0.17}]}, {"quantity": "the reaction energy, in eV", "methods_and_checks": ["Plane-wave PAW DFT on slabs in the DFT code, with no zero-point terms. A learned potential proposed the structures, r²SCAN+rVV10 converged them, and any other method is a single point on those. This sort of step missed our check against measurements. Against 3 measured activation energies of hydrides' and HCl's sticking on Si(001) and Ge(001), with zero-point terms added and the lowest of our mechanisms for each, r²SCAN+rVV10 was off by 0.33 eV on average (98% of their mean size), and too low in each. On the same structures the error was 0.26 eV (77%) in HSE06-D3(BJ), 0.21 eV (62%) in rev-vdW-DF2, 0.19 eV (57%) in RPBE. An apparent activation energy of sticking is only a rough measure of the saddle's energy from the gas. RPBE has no dispersion term, so can put a state that dispersion binds, as it does a large adsorbed molecule, far too high. The methods' agreement is therefore also counted without it."], "members": [{"member": "(000-1)-2×2 with metal adatoms, at an adatom and the nearest rest atom (bare In and bare N)", "r²SCAN+rVV10": -3.8, "HSE06-D3(BJ)": -4.06, "rev-vdW-DF2": -3.42, "RPBE": -3.3}, {"member": "(0001)-2×2 with metal adatoms, at an adatom and the nearest rest atom (bare In and bare In)", "note": "Its own record lists a doubt. One of its states has partly filled levels, and so no true spin state. In its lowest product a fragment is also bonded to a further atom of the surface, and other members may have missed such a form. Its reaction energy is for the product in which Cl goes to the In rest atom and H to the In adatom, and its other values are for a path on which Cl goes to the In adatom and H to the In rest atom.", "r²SCAN+rVV10": -2.24, "HSE06-D3(BJ)": -2.26, "rev-vdW-DF2": -1.96, "RPBE": -1.53}], "agreement": {"margin": 0.03, "all methods but RPBE": {"on_each_member's_sign": {"agree": 2, "disagree": 0}, "on_each_pair's_order": {"agree": 1, "disagree": 0}}, "all methods": {"on_each_member's_sign": {"agree": 2, "disagree": 0}, "on_each_pair's_order": {"agree": 1, "disagree": 0}}, "HSE06-D3(BJ) against r²SCAN+rVV10": {"on_each_member's_sign": {"agree": 2, "disagree": 0}, "on_each_pair's_order": {"agree": 1, "disagree": 0}, "mean_difference": -0.14, "mean_absolute_difference_as_percent_of_the_mean_size": 4.6, "mean_absolute_difference_in_changes_between_members_as_percent_of_their_mean_size": 15.4}, "rev-vdW-DF2 against r²SCAN+rVV10": {"on_each_member's_sign": {"agree": 2, "disagree": 0}, "on_each_pair's_order": {"agree": 1, "disagree": 0}, "mean_difference": 0.33, "mean_absolute_difference_as_percent_of_the_mean_size": 10.9, "mean_absolute_difference_in_changes_between_members_as_percent_of_their_mean_size": 6.4}, "RPBE against r²SCAN+rVV10": {"on_each_member's_sign": {"agree": 2, "disagree": 0}, "on_each_pair's_order": {"agree": 1, "disagree": 0}, "mean_difference": 0.605, "mean_absolute_difference_as_percent_of_the_mean_size": 20.0, "mean_absolute_difference_in_changes_between_members_as_percent_of_their_mean_size": 13.5}}}]}